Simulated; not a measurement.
{"what": "the Si 2p and O 1s XPS lines at a defect", "defect": "interstitial H", "place": "1.2 Å into the amorphous SiO₂ from interface 1, the upper (001) face of Si under SiO₂", "stack": "HfO₂/SiO₂ on Si(001)", "series": ["XPS lines: interstitial H in a stack of HfO₂/SiO₂ on Si(001), by its depth at interface 1, the upper (001) face of Si under SiO₂"], "model": "The clean cell has 289 atoms and is 10.9 × 10.9 Å in the plane. It repeats 16 Å of Si, 6 Å of amorphous SiO₂, 10 Å of amorphous HfO₂ and 6 Å of amorphous SiO₂, with no vacuum. The cell is a periodic stack of 16 Å of Si(001), at its own r²SCAN lattice in the plane, and 10 Å of amorphous HfO₂, of about 9.5 g/cm³, with 6 Å of amorphous SiO₂ between them on each side. The channel's two faces have 24 Si–O and 4 Si–H bonds, and 2 Si–Si between their own atoms. The film has just enough oxygen to close every shell. The learned potentials NEP89 and PET-MAD melted the film and cooled it over about 160 ps, with restraints that kept the faces' chosen bonds, the layers and a small dipole, and kept it from crystallising. It was chosen from several such quenches for a clean gap and a weak field in the channel, in r²SCAN. r²SCAN made and undid 24 defects in it, to let it settle, and relaxed its atoms and its period. A real interface has many local structures, and this is only one model.", "method": "XPS binding energies by ΔSCF in VASP 6.6.1, with plane waves to 420 eV and PAW potentials, in the screened hybrid HSE06, the meta-GGA r²SCAN and the GGA PBEsol, each self-consistent. A binding energy is the total energy with one core electron taken from one atom, less the ground state's, with the atoms held. The valence electrons relax about the hole. The hole is spherical and has no spin, and the other core electrons are frozen, so there are no multiplets, spin–orbit splittings, satellites or widths. The structures were relaxed beforehand in our DFT code's HSE06. The runs have the one k-point (¼, ¼, ¼). The electron leaves the cell, and the hole's periodic images are removed by this study's own solution of Komsa and Pasquarello's model, with the layers' calculated optical permittivities. That leaves a lone hole at its nearest interface, with the thick layer on each side going on for ever, and with any layer of under 8.5 Å between them as it is. No layer has free carriers. The defect has the lowest form that a search found near its site, from starts that were built by rule or proposed by learned potentials. It's named as it was built, and its bonds show what it became. Only a few of the added and near atoms have a hole. Most near ones were picked for a bond to an added atom or for the largest change of their potential in our DFT code, so they aren't typical. Each charge has the spin that a search for lower electronic states found in our DFT code, and keeps it with the hole. Of the charges that stayed at the defect, those given are up to three that HSE06 has lowest as the Fermi level crosses the gap of Si, with the one at its top, and the neutral one of a bare O vacancy. None under −4 was tried, and those over +4 only for some impurities and added protons. The defect's own images are removed by that model too, with static permittivities, and its cell is lined up with the clean stack at the far atoms. The PAW files are H, Hf_sv_GW, O and Si_GW. VASP's warning from BRMIX comes once, as a charged cell's run starts from neutral atoms' densities, and is harmless there. Where mixing didn't settle, a run went on by direct minimisation, and any error from FEXCP is that first try's.", "known_errors": "Against measurements, this study's HSE06 values (r²SCAN's at metals) were off on average by 0.32 eV (28.4%) in 55 shifts of atoms at interfaces or defects (with the right sign in 50 of the 51 of 0.3 eV or more), 0.33 eV (12.1%) in 16 shifts between layers (with the right sign in 16 of the 16 of 0.3 eV or more) and 0.42 eV (42% of a typical shift of 1 eV) in 38 lines counted from another element's or from a metal's Fermi level. Our marks are 25% with nine right signs in ten for each of the first two groups, and 0.5 eV for the third. By those, the first misses. Without GeO₂'s values, whose miss led us to change Ge's PAW file, the first group was 0.29 eV (26.6%) off, and the first misses. 49 more measured values have no calculated one. A measured peak's assignment to a bonding is itself often inferred, and some were measured on another shell, as Ga's and Ge's 3d. Of the shifts in the first two groups, Si's 36 were 0.20 eV (10.8%) off; O's 12 were 0.50 eV (32.1%) off. As a test of the frozen core, HSE06's shifts between gas molecules were set against all-electron ΔSCF in PySCF: Si 2p was, on average over 5 shifts, 0.26 eV (12%) too large; O 1s was, on average over 15 shifts, 0.02 eV (1%) off. In r²SCAN, a cell of twice the area moved six shifts in three clean stacks by up to 0.04 eV (4% of a shift of 1 eV), and a 4 × 4 mesh of k-points by up to 0.01. A shift between two layers includes this model's interface dipole. Its error can only be judged from the band offsets, which have the functional's own error too. In our DFT code's HSE06 its barrier for holes from Si into amorphous SiO₂, as a mean over its interfaces, is 0.61 eV (14%) under the median of 4 laboratories' measurements. In our DFT code's HSE06 its barrier for holes from amorphous HfO₂ into amorphous SiO₂, as a mean over its interfaces, is 0.54 eV (53%) under the median of 2 laboratories' measurements. Over this study's defects the size checks average 0.02, 0.03 and 0.07 eV at charges 0, ±1 and ±2 (about 9, 3 and 6% of the initial-state changes), though far-reaching forms have none. At ±3 and ±4, where few have one, the correction for the defect's images averages 0.4 eV (25%). No higher charge has one, so those are the least sure. ", "notes": ["A hole and its periodic images can pull an empty level under the filled ones, and the lowest state then has electrons in that level, which sudden photoemission need not put there. Where that happened or was likely, or the run didn't settle, the value is instead that of the state which direct minimisation reaches from the ground state's orbitals, with no empty bands, of which VASP warns. That is so in PBEsol for O212 in the clean stack, O142 in the clean stack and Si92 in charge +1, and in r²SCAN and PBEsol for O247 in the clean stack.", "No value is given where the hole pulls an empty level under the filled ones, and draws electrons into it, which sudden photoemission need not do. That is so in HSE06, r²SCAN and PBEsol for Si85 in charge +1."], "conventions": "A shift is positive where the binding energy is higher, and counts from a layer's mean line in the clean stack: Si 2p from that of the Si and O 1s from that of the amorphous SiO₂ between interfaces 1 and 2. A mean line is that of the layer's regular inner atoms, with their mean initial state and the mean screening of up to three of them. A shift's initial-state part is that of the core's Kohn–Sham level in the ground state, and its final-state part is the rest, which comes from how the hole is screened. Each binding energy is calculated as a difference from the same line in a gas, and put on an absolute scale by the measured Si 2p at 107.3 eV in SiH₄ (as given in Ozaki, arXiv:1607.05544, 2016) and O 1s at 539.9 eV in H₂O (as given in Huang, J. Chem. Theory Comput., 20, 7990, 2024). A shift uses no measured value. The valence edge of Si is its bulk's, at the layer's middle in the clean stack, in each functional's own bands, and a crystal's includes spin–orbit coupling. Its distance from this cell's last filled level is our DFT code's, with r²SCAN's for PBEsol. A measurement from the Fermi level is higher by that level's height over the edge. An IAO charge is an atom's charge in our DFT code's intrinsic atomic orbitals, in HSE06, without the hole. Atoms keep their numbers in the clean stack. A depth counts from the plane that divides two layers, which an interface's own atoms can lie on either side of. Interface 1 is the upper (001) face of Si under SiO₂. Interface 2 is the first interface of SiO₂ with HfO₂. Interface 3 is the second interface of SiO₂ with HfO₂. Interface 4 is the lower (001) face of Si under SiO₂. Added atoms follow the last. A change is an atom's binding energy with the defect, less its own in the clean stack. Places in Å count from the defect's centre, with z across the layers. A size check is what a cell of twice the area, relaxed again, would add to a line's initial-state part, going by the potential at that atom in our DFT code's HSE06. The values don't include it.", "mean_lines_of_the_clean_stack": [{"line": "Si 2p", "layer": "Si", "inner_atoms": 64, "of_which_a_hole_counts_in_the_mean": 1, "shift_eV": "the zero", "Si 2p binding energy from the valence edge of Si, eV": {"HSE06": 99.13, "r²SCAN": 99.28, "PBEsol": 99.59}, "standard_deviation_of_their_initial_state_shifts_in_PBEsol_eV": 0.07, "slope_of_the_layer's_initial_state_shifts_along_z_in_PBEsol_eV_per_nm": 0.03, "part of the line that is screening by the other layers, in the continuum model, eV": 0.02}, {"line": "Si 2p", "layer": "amorphous SiO₂ between interfaces 1 and 2", "inner_atoms": 9, "of_which_a_hole_counts_in_the_mean": 3, "shift_eV": {"HSE06": 3.74, "r²SCAN": 3.83, "PBEsol": 3.45}, "Si 2p binding energy from the valence edge of Si, eV": {"HSE06": 102.87, "r²SCAN": 103.11, "PBEsol": 103.04}, "standard_deviation_of_their_initial_state_shifts_in_PBEsol_eV": 0.21, "slope_of_the_layer's_initial_state_shifts_along_z_in_PBEsol_eV_per_nm": -0.34, "part of the line that is screening by the other layers, in the continuum model, eV": -0.54}, {"line": "O 1s", "layer": "amorphous SiO₂ between interfaces 1 and 2", "inner_atoms": 14, "of_which_a_hole_counts_in_the_mean": 3, "shift_eV": "the zero", "O 1s binding energy from the valence edge of Si, eV": {"HSE06": 531.96, "r²SCAN": 532.28, "PBEsol": 532.44}, "standard_deviation_of_their_initial_state_shifts_in_PBEsol_eV": 0.16, "slope_of_the_layer's_initial_state_shifts_along_z_in_PBEsol_eV_per_nm": -0.34, "part of the line that is screening by the other layers, in the continuum model, eV": -0.54}, {"line": "O 1s", "layer": "amorphous HfO₂", "inner_atoms": 27, "of_which_a_hole_counts_in_the_mean": 3, "shift_eV": {"HSE06": -1.33, "r²SCAN": -1.4, "PBEsol": -1.32}, "O 1s binding energy from the valence edge of Si, eV": {"HSE06": 530.63, "r²SCAN": 530.88, "PBEsol": 531.12}, "standard_deviation_of_their_initial_state_shifts_in_PBEsol_eV": 0.23, "slope_of_the_layer's_initial_state_shifts_along_z_in_PBEsol_eV_per_nm": 0.02, "part of the line that is screening by the other layers, in the continuum model, eV": 0.01}, {"line": "Si 2p", "layer": "amorphous SiO₂ between interfaces 3 and 4", "inner_atoms": 8, "of_which_a_hole_counts_in_the_mean": 3, "shift_eV": {"HSE06": 3.92, "r²SCAN": 4.01, "PBEsol": 3.61}, "Si 2p binding energy from the valence edge of Si, eV": {"HSE06": 103.06, "r²SCAN": 103.29, "PBEsol": 103.2}, "standard_deviation_of_their_initial_state_shifts_in_PBEsol_eV": 0.54, "slope_of_the_layer's_initial_state_shifts_along_z_in_PBEsol_eV_per_nm": -0.11, "part of the line that is screening by the other layers, in the continuum model, eV": -0.56}, {"line": "O 1s", "layer": "amorphous SiO₂ between interfaces 3 and 4", "inner_atoms": 16, "of_which_a_hole_counts_in_the_mean": 3, "shift_eV": {"HSE06": 0.06, "r²SCAN": 0.05, "PBEsol": 0.03}, "O 1s binding energy from the valence edge of Si, eV": {"HSE06": 532.02, "r²SCAN": 532.33, "PBEsol": 532.47}, "standard_deviation_of_their_initial_state_shifts_in_PBEsol_eV": 0.33, "slope_of_the_layer's_initial_state_shifts_along_z_in_PBEsol_eV_per_nm": -0.11, "part of the line that is screening by the other layers, in the continuum model, eV": -0.53}], "the_same_atoms_in_the_clean_stack": [{"atom": "Si85", "place": "1.7 Å into the Si from interface 1", "bonds_angstrom": {"Si77": 2.366, "Si94": 2.368, "Si80": 2.379, "Si95": 2.388}, "iao_charge": -0.18, "Si 2p shift, eV": {"HSE06": -0.06, "r²SCAN": -0.07, "PBEsol": -0.07}, "parts_of_PBEsol's_shift_eV": {"initial_state": -0.17, "final_state": 0.1}}, {"atom": "Si92", "place": "0.5 Å into the Si from interface 1", "bonds_angstrom": {"O103": 1.669, "Si83": 2.336, "Si84": 2.4, "Si93": 2.434}, "iao_charge": 0.58, "Si 2p shift, eV": {"r²SCAN": 1.14, "PBEsol": 1.02}, "parts_of_PBEsol's_shift_eV": {"final_state": 0.29}}, {"atom": "O103", "place": "1.0 Å into the amorphous SiO₂ from interface 1", "bonds_angstrom": {"Si275": 1.635, "Si92": 1.669}, "bond_angles_degrees": [141], "iao_charge": -0.9, "O 1s shift, eV": {"HSE06": -0.65, "r²SCAN": -0.66, "PBEsol": -0.65}, "parts_of_PBEsol's_shift_eV": {"initial_state": 0.08}}], "with_the_defect": [{"charge": "+1", "net_spin_moment_mu_B": 0, "Fermi levels at which our DFT code's HSE06 has it lowest of the charges that stayed at the defect, in eV over the valence edge of Si where that layer comes nearest, in a gap of 1.13 eV": [0.0], "place": "0.9 Å into the Si from interface 1", "new_bonds_angstrom": {"Si85–H290": 1.62, "Si95–H290": 1.65}, "broken_bonds_angstrom": {"Si85–Si95": 3.08}, "atoms_with_a_hole": [{"atom": "Si85", "which": "bonded to the added H", "place": "1.9 Å into the Si from interface 1", "bonds_angstrom": {"H290": 1.623, "Si77": 2.343, "Si80": 2.354, "Si94": 2.366}, "iao_charge": 0.12, "size_check_eV": -0.02}, {"atom": "Si92", "which": "5.1 Å from the defect's centre", "place": "0.5 Å into the Si from interface 1", "bonds_angstrom": {"O103": 1.659, "Si83": 2.326, "Si84": 2.399, "Si93": 2.431}, "iao_charge": 0.59, "Si 2p shift, eV": {"HSE06": 1.43, "r²SCAN": 1.4, "PBEsol": 1.23}, "parts_of_PBEsol's_shift_eV": {"initial_state": 0.99, "final_state": 0.24}, "change_eV": {"HSE06": 0.29, "r²SCAN": 0.26, "PBEsol": 0.22}, "parts_of_PBEsol's_change_eV": {"initial_state": 0.26, "final_state": -0.04}, "size_check_eV": 0.03}, {"atom": "O103", "which": "5.8 Å from the defect's centre", "place": "1.0 Å into the amorphous SiO₂ from interface 1", "bonds_angstrom": {"Si275": 1.643, "Si92": 1.659}, "bond_angles_degrees": [140], "iao_charge": -0.89, "O 1s shift, eV": {"HSE06": -0.41, "r²SCAN": -0.44, "PBEsol": -0.52}, "parts_of_PBEsol's_shift_eV": {"initial_state": 0.31, "final_state": -0.83}, "change_eV": {"HSE06": 0.24, "r²SCAN": 0.22, "PBEsol": 0.13}, "parts_of_PBEsol's_change_eV": {"initial_state": 0.23, "final_state": -0.1}, "size_check_eV": 0.02}], "near_atoms_angstrom": {"H290": [0.0, 0.0, 0.0], "Si85": [1.06, -0.64, -1.05], "Si95": [-0.45, 1.45, 0.62], "O99": [0.98, 2.12, 0.85], "O106": [-1.11, 1.05, 2.02], "Si77": [-0.47, -1.92, -2.28], "O220": [0.31, -0.92, 2.92], "Si94": [2.67, -1.67, 0.35], "Si84": [-1.93, 2.42, -0.86], "Si80": [2.25, 0.94, -2.32], "Si160": [-0.85, 0.12, 3.34], "O105": [2.01, -2.37, 1.66], "O101": [-3.08, -1.21, 1.57], "O97": [3.72, -0.5, 0.81], "Si82": [-1.84, -3.27, -0.91], "Si96": [2.14, 3.27, 0.6], "Si76": [-3.16, 0.92, -2.26], "Si92": [-2.85, 4.25, 0.38], "O103": [-3.63, 4.11, 1.84]}, "PBEsol's initial-state changes of the near atoms' lines, with no hole, eV": {"Si85 2p": 1.08, "Si95 2p": 0.96, "O99 1s": 0.77, "O106 1s": 0.76, "Si77 2p": 0.32, "O220 1s": 0.37, "Si94 2p": 0.35, "Si84 2p": 0.54, "Si80 2p": 0.39, "Si160 2p": 0.39, "O105 1s": 0.34, "O101 1s": 0.26, "O97 1s": 0.33, "Si82 2p": 0.3, "Si96 2p": 0.4, "Si76 2p": 0.34}}, {"charge": "−1", "net_spin_moment_mu_B": 0, "place": "0.9 Å into the amorphous SiO₂ from interface 1", "new_bonds_angstrom": {"Si92–H290": 1.53}, "atoms_with_a_hole": [{"atom": "Si85", "which": "5.4 Å from the defect's centre", "place": "1.7 Å into the Si from interface 1", "bonds_angstrom": {"Si94": 2.359, "Si77": 2.361, "Si95": 2.375, "Si80": 2.377}, "iao_charge": -0.18, "Si 2p shift, eV": {"HSE06": -0.4, "r²SCAN": -0.39, "PBEsol": -0.34}, "parts_of_PBEsol's_shift_eV": {"initial_state": -0.46, "final_state": 0.12}, "change_eV": {"HSE06": -0.34, "r²SCAN": -0.32, "PBEsol": -0.27}, "parts_of_PBEsol's_change_eV": {"initial_state": -0.28, "final_state": 0.01}, "size_check_eV": -0.03}, {"atom": "Si92", "which": "bonded to the added H", "place": "0.2 Å into the Si from interface 1", "bonds_angstrom": {"H290": 1.527, "O103": 1.701, "Si84": 2.43, "Si93": 2.436, "Si83": 2.531}, "iao_charge": 0.56, "Si 2p shift, eV": {"HSE06": 0.38, "r²SCAN": 0.42, "PBEsol": 0.35}, "parts_of_PBEsol's_shift_eV": {"initial_state": -0.01, "final_state": 0.36}, "change_eV": {"HSE06": -0.75, "r²SCAN": -0.72, "PBEsol": -0.67}, "parts_of_PBEsol's_change_eV": {"initial_state": -0.75, "final_state": 0.08}, "size_check_eV": 0.0}, {"atom": "O103", "which": "2.3 Å from the defect's centre", "place": "1.0 Å into the amorphous SiO₂ from interface 1", "bonds_angstrom": {"Si275": 1.598, "Si92": 1.701}, "bond_angles_degrees": [152], "iao_charge": -0.93, "O 1s shift, eV": {"HSE06": -1.73, "r²SCAN": -1.7, "PBEsol": -1.58}, "parts_of_PBEsol's_shift_eV": {"initial_state": -0.82, "final_state": -0.76}, "change_eV": {"HSE06": -1.08, "r²SCAN": -1.04, "PBEsol": -0.93}, "parts_of_PBEsol's_change_eV": {"initial_state": -0.9, "final_state": -0.03}, "size_check_eV": 0.0}], "near_atoms_angstrom": {"H290": [0.0, 0.0, 0.0], "Si92": [-0.96, 0.56, -1.05], "O103": [-2.2, 0.6, 0.11], "Si93": [0.66, 2.35, -1.4], "O106": [0.69, -2.74, 0.05], "Si84": [-0.18, -2.61], "Si95": [1.4, -2.33, -1.37], "H104": [1.07, 2.86, -0.06], "O99": [2.61, -1.35, -0.9], "Si275": [-3.32, 1.37, 0.95], "Si160": [0.83, -3.41, 1.48], "Si87": [2.54, 1.41, -2.49], "O169": [1.45, -2.47, 2.67], "Si96": [3.76, -0.23, -1.18], "O214": [-2.6, 2.27, 2.1], "Si83": [-2.68, 1.43, -2.68], "Si79": [1.25, 0.09, -4.01], "Si85": [2.57, -3.97, -2.63]}, "PBEsol's initial-state changes of the near atoms' lines, with no hole, eV": {"Si92 2p": -0.75, "O103 1s": -0.9, "Si93 2p": -0.61, "O106 1s": -0.27, "Si84 2p": -0.62, "Si95 2p": -0.39, "O99 1s": -0.35, "Si275 2p": -0.55, "Si160 2p": -0.13, "Si87 2p": -0.37, "O169 1s": -0.07, "Si96 2p": -0.26, "O214 1s": -0.29, "Si83 2p": -0.48, "Si79 2p": -0.39}}], "agreement_of_the_functionals_on_the_changes": {"margin": 0.1, "all methods": {"on_each_atom's_sign": {"agree": 5, "disagree": 0}, "on_each_pair's_order": {"agree": 9, "disagree": 0, "too_close_to_tell": 1}}, "r²SCAN against HSE06": {"on_each_atom's_sign": {"agree": 5, "disagree": 0}, "on_each_pair's_order": {"agree": 9, "disagree": 0, "too_close_to_tell": 1}, "mean_difference": 0.008, "mean_absolute_difference_as_percent_of_the_mean_size": 5.2, "mean_absolute_difference_in_changes_between_atoms_as_percent_of_their_mean_size": 5.1}, "PBEsol against HSE06": {"on_each_atom's_sign": {"agree": 5, "disagree": 0}, "on_each_pair's_order": {"agree": 9, "disagree": 0, "too_close_to_tell": 1}, "mean_difference": 0.024, "mean_absolute_difference_as_percent_of_the_mean_size": 17.8, "mean_absolute_difference_in_changes_between_atoms_as_percent_of_their_mean_size": 18.0}}, "median minutes for one hole on 32 CPUs, with each functional starting from the last one's orbitals": {"PBEsol": 8.8, "r²SCAN": 9.6, "HSE06": 67.1}, "run_times": ["single points of the ground state in VASP, in PBEsol, then r²SCAN, then HSE06, 3 runs (289 to 290 atoms): 4,066 to 6,424 s each on 32 vCPUs (AMD EPYC).", "single points with a core hole in VASP, in PBEsol, then r²SCAN, then HSE06, 25 runs (289 to 290 atoms): 3,080 to 15,198 s each on 32 vCPUs (AMD EPYC, Intel Xeon).", "single points with a core hole and no empty bands in VASP, from PBEsol's ground state, in PBEsol, 3 runs (289 to 290 atoms): 445 to 527 s each on 32 vCPUs (AMD EPYC).", "single points with a core hole and no empty bands in VASP, from PBEsol's ground state, in PBEsol, then r²SCAN (289 atoms): 1,082 s on 32 vCPUs (AMD EPYC)."]}